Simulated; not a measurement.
{"formula": "Rb2PdSe2", "space_group": "Immm", "property": "Bader charges", "method": {"name": "r²SCAN+rVV10, with Bader's analysis of the density", "program": "our DFT code", "known_error": "In our tests on over 100 crystals, our DFT code's and VASP's mean charges of an element differed by 0.01 e in the median, and by about 0.3 e at most, in perchlorates, where our DFT code's match a calculation with all the electrons."}, "notes": ["A Bader charge is not an oxidation state: in a salt it's usually smaller, and in an alloy it also counts how the atoms share the space.", "Our own script averages the atoms' charges, and gives any maximum of the density on a bond between two like atoms of a non-metal or metalloid to those atoms.", "The remaining notes are on the crystal's structure and ground state.", "The gap in r²SCAN+rVV10 is typically 20 to 30% too narrow, by our tests."], "caution": "The crystal's structure or ground state is in some doubt; see the notes after the results.", "values": {"mean_charges_e": {"Rb": 0.78, "Pd": 0.05, "Se": -0.8}, "mean_basin_volumes_Å3": {"Rb": 27.4, "Pd": 22.8, "Se": 33.3}}, "structure": {"cell": {"a": 3.786, "b": 7.589, "c": 10.032}, "sites": [["Rb", "4i", 0, 0, 0.3054], ["Pd", "2b", 0, 0.5, 0.5], ["Se", "4g", 0, 0.2147, 0]], "relaxed_in": "r²SCAN+rVV10", "starting_structure": "a calculated one from the Materials Project"}, "ground_state": {"method": "r²SCAN+rVV10", "program": "our DFT code", "energy_above_hull_meV_per_atom": 0, "magnetic_order": "none"}, "notes_on_the_results": {"notes": ["The remaining notes are on the crystal's structure and ground state.", "Learned potentials relaxed some other structures of this formula and put them higher, and DFT didn't calculate them, so one may still be lower."]}, "run_times": {"this_property": ["Our DFT code, r²SCAN+rVV10 single point with Bader charges (5 atoms, 288 k-points): 12 s on 4 vCPUs (AMD EPYC)."]}}